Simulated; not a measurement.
{"what": "the Si 2p and O 1s XPS lines at a defect", "defect": "interstitial H", "place": "0.2 Å into the Si from interface 1, Si(110) under SiO₂", "stack": "SiO₂ on Si(110)", "series": ["XPS lines: interstitial H in a stack of SiO₂ on Si(110), by its depth at interface 1, Si(110) under SiO₂"], "model": "The clean cell has 231 atoms and is 10.9 × 11.5 Å in the plane. It repeats 19 Å of Si and 12 Å of amorphous SiO₂, with no vacuum. In the plane the Si has r²SCAN's lattice constant (a = 5.444 Å). The film is one small, fully bonded network of about 2.3 g/cm³, which stands in for the glass. The channel's atoms with one, two and three bonds to O number 10, 1 and 0 at interface 1, and 10, 0 and 0 at interface 2. The cell is one of 48 networks that were annealed by switching bonds under a model of springs, with six H atoms on chosen sorts of site. The learned potential PET-MAD relaxed the lowest, and r²SCAN chose among eight for a low energy, a clean gap, a small field in the channel and a usual density. The cell was aged until 47 anneals and pushes with PET-MAD proposed nothing that r²SCAN put 0.01 eV lower. r²SCAN then relaxed its atoms and its period. A real interface has many local structures, and this is only one.", "method": "XPS binding energies by ΔSCF in VASP 6.6.1, with plane waves to 420 eV and PAW potentials, in the screened hybrid HSE06, the meta-GGA r²SCAN and the GGA PBEsol, each self-consistent. A binding energy is the total energy with one core electron taken from one atom, less the ground state's, with the atoms held. The valence electrons relax about the hole. The hole is spherical and has no spin, and the other core electrons are frozen, so there are no multiplets, spin–orbit splittings, satellites or widths. The structures were relaxed beforehand in our DFT code's HSE06. The runs have the one k-point (¼, ¼, ¼). The electron leaves the cell, and the hole's periodic images are removed by this study's own solution of Komsa and Pasquarello's model, with the layers' calculated optical permittivities. That leaves a lone hole at its nearest interface, with the thick layer on each side going on for ever, and with any layer of under 8.5 Å between them as it is. No layer has free carriers. The defect has the lowest form that a search found near its site, from starts that were built by rule or proposed by learned potentials. It's named as it was built, and its bonds show what it became. Only a few of the added and near atoms have a hole. Most near ones were picked for a bond to an added atom or for the largest change of their potential in our DFT code, so they aren't typical. Each charge has the spin that a search for lower electronic states found in our DFT code, and keeps it with the hole. Of the charges that stayed at the defect, those given are up to three that HSE06 has lowest as the Fermi level crosses the gap of Si, with the one at its top, and the neutral one of a bare O vacancy. None under −4 was tried, and those over +4 only for some impurities and added protons. The defect's own images are removed by that model too, with static permittivities, and its cell is lined up with the clean stack at the far atoms. The PAW files are H, O and Si_GW. VASP's warning from BRMIX comes once, as a charged cell's run starts from neutral atoms' densities, and is harmless there. Where mixing didn't settle, a run went on by direct minimisation, and any error from FEXCP is that first try's.", "known_errors": "Against measurements, this study's HSE06 values (r²SCAN's at metals) were off on average by 0.32 eV (28.4%) in 55 shifts of atoms at interfaces or defects (with the right sign in 50 of the 51 of 0.3 eV or more), 0.33 eV (12.1%) in 16 shifts between layers (with the right sign in 16 of the 16 of 0.3 eV or more) and 0.42 eV (42% of a typical shift of 1 eV) in 38 lines counted from another element's or from a metal's Fermi level. Our marks are 25% with nine right signs in ten for each of the first two groups, and 0.5 eV for the third. By those, the first misses. Without GeO₂'s values, whose miss led us to change Ge's PAW file, the first group was 0.29 eV (26.6%) off, and the first misses. 49 more measured values have no calculated one. A measured peak's assignment to a bonding is itself often inferred, and some were measured on another shell, as Ga's and Ge's 3d. Of the shifts in the first two groups, Si's 36 were 0.20 eV (10.8%) off; O's 12 were 0.50 eV (32.1%) off. As a test of the frozen core, HSE06's shifts between gas molecules were set against all-electron ΔSCF in PySCF: Si 2p was, on average over 5 shifts, 0.26 eV (12%) too large; O 1s was, on average over 15 shifts, 0.02 eV (1%) off. In r²SCAN, a cell of twice the area moved six shifts in three clean stacks by up to 0.04 eV (4% of a shift of 1 eV), and a 4 × 4 mesh of k-points by up to 0.01. A shift between two layers includes this model's interface dipole. Its error can only be judged from the band offsets, which have the functional's own error too. In our DFT code's HSE06 its barrier for holes from Si into amorphous SiO₂, as a mean over its interfaces, is 0.91 eV (20%) under the median of 4 laboratories' measurements. Over this study's defects the size checks average 0.02, 0.03 and 0.07 eV at charges 0, ±1 and ±2 (about 9, 3 and 6% of the initial-state changes), though far-reaching forms have none. At ±3 and ±4, where few have one, the correction for the defect's images averages 0.4 eV (25%). No higher charge has one, so those are the least sure. ", "notes": ["With the defect in charge +1, O161 lies 1.3 Å from its own site in the clean stack.", "No value is given where the far atoms' levels don't move as a lone hole would move them, so that its images can't be removed. That is so in PBEsol for Si112 in charge +1 and O161 in charge +1."], "conventions": "A shift is positive where the binding energy is higher, and counts from a layer's mean line in the clean stack: Si 2p from that of the Si and O 1s from that of the amorphous SiO₂. A mean line is that of the layer's regular inner atoms, with their mean initial state and the mean screening of up to three of them. A shift's initial-state part is that of the core's Kohn–Sham level in the ground state, and its final-state part is the rest, which comes from how the hole is screened. Each binding energy is calculated as a difference from the same line in a gas, and put on an absolute scale by the measured Si 2p at 107.3 eV in SiH₄ (as given in Ozaki, arXiv:1607.05544, 2016) and O 1s at 539.9 eV in H₂O (as given in Huang, J. Chem. Theory Comput., 20, 7990, 2024). A shift uses no measured value. The valence edge of Si is its bulk's, at the layer's middle in the clean stack, in each functional's own bands, and a crystal's includes spin–orbit coupling. Its distance from this cell's last filled level is our DFT code's, with r²SCAN's for PBEsol. A measurement from the Fermi level is higher by that level's height over the edge. An IAO charge is an atom's charge in our DFT code's intrinsic atomic orbitals, in HSE06, without the hole. Atoms keep their numbers in the clean stack. A depth counts from the plane that divides two layers, which an interface's own atoms can lie on either side of. Both interfaces are Si(110) under SiO₂. Added atoms follow the last. A change is an atom's binding energy with the defect, less its own in the clean stack. Places in Å count from the defect's centre, with z across the layers. In the model of the images the defect is three Gaussian charges of either sign, at that centre and 4 Å above and below it, which add up to its own and are fitted to the far atoms' levels. A size check is what a cell of twice the area, relaxed again, would add to a line's initial-state part, going by the potential at that atom in our DFT code's HSE06. The values don't include it.", "mean_lines_of_the_clean_stack": [{"line": "Si 2p", "layer": "Si", "inner_atoms": 72, "of_which_a_hole_counts_in_the_mean": 1, "shift_eV": "the zero", "Si 2p binding energy from the valence edge of Si, eV": {"HSE06": 99.14, "r²SCAN": 99.28, "PBEsol": 99.59}, "standard_deviation_of_their_initial_state_shifts_in_PBEsol_eV": 0.04, "slope_of_the_layer's_initial_state_shifts_along_z_in_PBEsol_eV_per_nm": 0.02, "part of the line that is screening by the other layers, in the continuum model, eV": 0.02}, {"line": "Si 2p", "layer": "amorphous SiO₂", "inner_atoms": 17, "of_which_a_hole_counts_in_the_mean": 3, "shift_eV": {"HSE06": 3.9, "r²SCAN": 4.02, "PBEsol": 3.65}, "Si 2p binding energy from the valence edge of Si, eV": {"HSE06": 103.04, "r²SCAN": 103.3, "PBEsol": 103.24}, "standard_deviation_of_their_initial_state_shifts_in_PBEsol_eV": 0.13, "slope_of_the_layer's_initial_state_shifts_along_z_in_PBEsol_eV_per_nm": 0.04, "part of the line that is screening by the other layers, in the continuum model, eV": -0.26}, {"line": "O 1s", "layer": "amorphous SiO₂", "inner_atoms": 34, "of_which_a_hole_counts_in_the_mean": 3, "shift_eV": "the zero", "O 1s binding energy from the valence edge of Si, eV": {"HSE06": 532.06, "r²SCAN": 532.38, "PBEsol": 532.55}, "standard_deviation_of_their_initial_state_shifts_in_PBEsol_eV": 0.11, "slope_of_the_layer's_initial_state_shifts_along_z_in_PBEsol_eV_per_nm": 0.04, "part of the line that is screening by the other layers, in the continuum model, eV": -0.22}], "the_same_atoms_in_the_clean_stack": [{"atom": "Si112", "place": "1.0 Å into the Si from interface 1", "bonds_angstrom": {"O161": 1.65, "Si119": 2.347, "Si101": 2.377, "Si109": 2.386}, "iao_charge": 0.51, "Si 2p shift, eV": {"HSE06": 0.83, "r²SCAN": 0.83, "PBEsol": 0.74}, "parts_of_PBEsol's_shift_eV": {"initial_state": 0.37, "final_state": 0.37}}, {"atom": "Si110", "place": "0.9 Å into the Si from interface 1", "bonds_angstrom": {"H121": 1.492, "Si120": 2.344, "Si111": 2.349, "Si99": 2.364}, "iao_charge": 0.02, "Si 2p shift, eV": {"HSE06": 0.02, "r²SCAN": 0.05, "PBEsol": 0.0}, "parts_of_PBEsol's_shift_eV": {"initial_state": -0.31, "final_state": 0.31}}, {"atom": "O161", "place": "0.2 Å into the amorphous SiO₂ from interface 1", "bonds_angstrom": {"Si137": 1.621, "Si112": 1.65}, "bond_angles_degrees": [137], "iao_charge": -0.91, "O 1s shift, eV": {"HSE06": -1.09, "r²SCAN": -1.1, "PBEsol": -1.1}, "parts_of_PBEsol's_shift_eV": {"initial_state": -0.03, "final_state": -1.07}}], "with_the_defect": [{"charge": "+1", "net_spin_moment_mu_B": 0, "Fermi levels at which our DFT code's HSE06 has it lowest of the charges that stayed at the defect, in eV over the valence edge of Si where that layer comes nearest, in a gap of 1.13 eV": [0.0, 1.01], "place": "0.1 Å into the amorphous SiO₂ from interface 1", "new_bonds_angstrom": {"Si112–H232": 1.47, "Si119–O161": 1.81}, "broken_bonds_angstrom": {"Si112–Si119": 3.11}, "atoms_with_a_hole": [{"atom": "Si112", "which": "bonded to the added H", "place": "0.9 Å into the Si from interface 1", "bonds_angstrom": {"H232": 1.475, "O161": 1.763, "Si109": 2.335, "Si101": 2.34}, "iao_charge": 0.5, "Si 2p shift, eV": {"HSE06": 1.8, "r²SCAN": 1.78}, "change_eV": {"HSE06": 0.98, "r²SCAN": 0.94}, "size_check_eV": 0.04}, {"atom": "Si110", "which": "4.2 Å from the defect's centre", "place": "0.9 Å into the Si from interface 1", "bonds_angstrom": {"H121": 1.492, "Si111": 2.346, "Si120": 2.357, "Si99": 2.382}, "iao_charge": 0.03, "Si 2p shift, eV": {"HSE06": 0.47, "r²SCAN": 0.47, "PBEsol": 0.4}, "parts_of_PBEsol's_shift_eV": {"initial_state": 0.12, "final_state": 0.28}, "change_eV": {"HSE06": 0.44, "r²SCAN": 0.43, "PBEsol": 0.4}, "parts_of_PBEsol's_change_eV": {"initial_state": 0.43, "final_state": -0.03}, "size_check_eV": -0.03}, {"atom": "O161", "which": "2.4 Å from the defect's centre", "place": "0.3 Å into the Si from interface 1", "bonds_angstrom": {"Si112": 1.763, "Si137": 1.766, "Si119": 1.808}, "bond_angles_degrees": [117, 121, 121], "iao_charge": -0.81, "O 1s shift, eV": {"HSE06": 1.29, "r²SCAN": 1.23}, "change_eV": {"HSE06": 2.39, "r²SCAN": 2.33}, "size_check_eV": 0.01}], "near_atoms_angstrom": {"H232": [0.0, 0.0, 0.0], "Si112": [0.98, 0.39, -1.03], "O170": [-1.88, -1.48, 0.32], "O161": [1.28, 2.03, -0.43], "O177": [-0.18, -1.19, 2.25], "Si155": [-0.81, -2.27, 1.23], "O179": [-1.41, 2.42, 0.1], "Si137": [0.06, 2.89, 0.51], "O193": [0.32, -2.94, 0.29], "Si109": [2.68, -1.21, -1.05], "Si101": [-0.15, 0.6, -3.07], "O166": [0.45, 2.56, 2.01], "Si111": [-2.83, -1.35, -1.02], "Si118": [1.17, -3.0, -1.12], "Si102": [-1.56, -1.29, -3.01], "O197": [3.52, -1.36, 0.34], "Si120": [-2.63, 2.52, -1.06], "Si110": [-4.06, 0.65, -0.98]}, "PBEsol's initial-state changes of the near atoms' lines, with no hole, eV": {"Si112 2p": 0.75, "O170 1s": 0.35, "O161 1s": 2.53, "O177 1s": 0.35, "Si155 2p": 0.33, "O179 1s": 1.0, "Si137 2p": 1.27, "O193 1s": 0.37, "Si109 2p": 0.42, "Si101 2p": 0.38, "O166 1s": 0.96, "Si111 2p": 0.33, "Si118 2p": 0.38, "Si102 2p": 0.29, "O197 1s": 0.44, "Si120 2p": 0.58}}, {"charge": "−1", "net_spin_moment_mu_B": 0, "Fermi levels at which our DFT code's HSE06 has it lowest of the charges that stayed at the defect, in eV over the valence edge of Si where that layer comes nearest, in a gap of 1.13 eV": [1.01, 1.13], "place": "1.3 Å into the amorphous SiO₂ from interface 1", "new_bonds_angstrom": {"Si110–H232": 1.5}, "broken_bonds_angstrom": {"Si99–Si110": 3.04}, "atoms_with_a_hole": [{"atom": "Si112", "which": "5.2 Å from the defect's centre", "place": "1.0 Å into the Si from interface 1", "bonds_angstrom": {"O161": 1.657, "Si119": 2.351, "Si101": 2.375, "Si109": 2.394}, "iao_charge": 0.5, "Si 2p shift, eV": {"HSE06": 0.48, "r²SCAN": 0.5, "PBEsol": 0.43}, "parts_of_PBEsol's_shift_eV": {"initial_state": 0.07, "final_state": 0.36}, "change_eV": {"HSE06": -0.35, "r²SCAN": -0.33, "PBEsol": -0.3}, "parts_of_PBEsol's_change_eV": {"initial_state": -0.31, "final_state": 0.01}, "size_check_eV": 0.09}, {"atom": "Si110", "which": "bonded to the added H", "place": "0.1 Å into the Si from interface 1", "bonds_angstrom": {"H121": 1.484, "H232": 1.505, "Si111": 2.333, "Si120": 2.341}, "iao_charge": 0.14, "Si 2p shift, eV": {"HSE06": -0.56, "r²SCAN": -0.51, "PBEsol": -0.54}, "parts_of_PBEsol's_shift_eV": {"initial_state": -1.06, "final_state": 0.52}, "change_eV": {"HSE06": -0.58, "r²SCAN": -0.55, "PBEsol": -0.54}, "parts_of_PBEsol's_change_eV": {"initial_state": -0.75, "final_state": 0.21}, "size_check_eV": 0.02}, {"atom": "O161", "which": "3.8 Å from the defect's centre", "place": "0.2 Å into the amorphous SiO₂ from interface 1", "bonds_angstrom": {"Si137": 1.622, "Si112": 1.657}, "bond_angles_degrees": [136], "iao_charge": -0.91, "O 1s shift, eV": {"HSE06": -1.43, "r²SCAN": -1.43, "PBEsol": -1.41}, "parts_of_PBEsol's_shift_eV": {"initial_state": -0.32, "final_state": -1.09}, "change_eV": {"HSE06": -0.34, "r²SCAN": -0.33, "PBEsol": -0.31}, "parts_of_PBEsol's_change_eV": {"initial_state": -0.29, "final_state": -0.02}, "size_check_eV": 0.05}], "near_atoms_angstrom": {"H232": [0.0, 0.0, 0.0], "Si110": [-0.59, 0.02, -1.39], "H121": [-2.05, 0.02, -1.13], "O229": [-0.1, 1.82, 2.11], "O179": [1.5, 2.29, -0.9], "O223": [-1.98, -0.05, 2.14], "O170": [1.58, -2.24, -1.04], "Si111": [0.45, -1.9, -2.2], "Si120": [0.45, 1.97, -2.16], "O180": [1.57, -0.15, 2.53], "Si136": [-1.69, 1.54, 2.26], "Si141": [1.05, 1.26, 3.11], "O182": [-2.55, 2.36, 1.2], "O177": [3.08, -1.82, 1.05], "Si137": [3.05, 2.1, -0.55], "O161": [3.58, 0.69, -1.15], "Si155": [2.54, -2.94, 0.01], "Si112": [4.62, 0.21, -2.35]}, "PBEsol's initial-state changes of the near atoms' lines, with no hole, eV": {"Si110 2p": -0.75, "O229 1s": -0.22, "O179 1s": -0.51, "O223 1s": -0.24, "O170 1s": -0.47, "Si111 2p": -0.48, "Si120 2p": -0.46, "O180 1s": -0.21, "Si136 2p": -0.21, "Si141 2p": -0.21, "O182 1s": -0.25, "O177 1s": -0.22, "Si137 2p": -0.4, "O161 1s": -0.29, "Si155 2p": -0.35}}], "agreement_of_the_functionals_on_the_changes": {"margin": 0.1, "all methods": {"on_each_atom's_sign": {"agree": 6, "disagree": 0}, "on_each_pair's_order": {"agree": 14, "disagree": 0, "too_close_to_tell": 1}}, "r²SCAN against HSE06": {"on_each_atom's_sign": {"agree": 6, "disagree": 0}, "on_each_pair's_order": {"agree": 14, "disagree": 0, "too_close_to_tell": 1}, "mean_difference": -0.00833, "mean_absolute_difference_as_percent_of_the_mean_size": 3.3, "mean_absolute_difference_in_changes_between_atoms_as_percent_of_their_mean_size": 3.3}, "PBEsol against HSE06": {"on_each_atom's_sign": {"agree": 4, "disagree": 0}, "on_each_pair's_order": {"agree": 5, "disagree": 0, "too_close_to_tell": 1}, "mean_difference": 0.02, "mean_absolute_difference_as_percent_of_the_mean_size": 9.4, "mean_absolute_difference_in_changes_between_atoms_as_percent_of_their_mean_size": 9.1}}, "median minutes for one hole on 32 CPUs, with each functional starting from the last one's orbitals": {"PBEsol": 3.0, "r²SCAN": 3.9, "HSE06": 13.0}, "run_times": ["single points of the ground state in VASP, in PBEsol, then r²SCAN, then HSE06, 3 runs (231 to 232 atoms): 1,199 to 2,237 s each on 32 vCPUs (AMD EPYC).", "single points with a core hole in VASP, in PBEsol, then r²SCAN, then HSE06, 16 runs (231 to 232 atoms): 803 to 2,115 s each on 32 vCPUs (AMD EPYC, Intel Xeon)."]}